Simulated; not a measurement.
{"formula": "C7H7BBr2O4", "space_group": "P-1", "property": "Bader charges", "method": {"name": "r²SCAN+rVV10, with Bader's analysis of the density", "program": "our DFT code", "known_error": "In our tests on over 100 crystals, our DFT code's and VASP's mean charges of an element differed by 0.01 e in the median, and by about 0.3 e at most, in perchlorates, where our DFT code's match a calculation with all the electrons."}, "notes": ["Sites are numbered by element in the order of the structure's list, and are given only where an element's atoms differ by 0.05 e or more.", "A Bader charge is not an oxidation state: in a salt it's usually smaller, and in an alloy it also counts how the atoms share the space.", "Our own script averages the atoms' charges, and gives any maximum of the density on a bond between two like atoms of a non-metal or metalloid to those atoms.", "The remaining notes are on the crystal's structure and ground state.", "In a crystal of molecules, the gap in r²SCAN+rVV10 was typically 35 to 45% narrower than by G₀W₀ in our tests."], "values": {"mean_charges_e": {"C": 0.04, "H": 0.41, "B": 2.32, "O": -1.34, "Br": -0.05}, "charges_of_unlike_sites_e": {"C1": 0.02, "C2": -0.57, "C3": -0.12, "C4": 0.01, "C5": 0.97, "C6": 0.06, "C7": -0.11, "H1": 0.07, "H2": 0.66, "H3": 0.65, "H4": 0.09, "H5": 0.16, "H6": 0.63, "H7": 0.64, "O1": -1.48, "O2": -1.19, "O3": -1.46, "O4": -1.26}, "mean_basin_volumes_Å3": {"C": 10.2, "H": 3.6, "B": 1.8, "O": 18.5, "Br": 34.9}}, "structure": {"cell": {"a": 6.861, "b": 8.291, "c": 9.45, "alpha": 88.23, "beta": 79.36, "gamma": 71}, "sites": [["C", "2i", 0.1716, 0.2711, 0.0658], ["C", "2i", 0.1728, 0.1981, 0.2], ["C", "2i", 0.2164, 0.1675, 0.9427], ["C", "2i", 0.2213, 0.0193, 0.2085], ["C", "2i", 0.2367, 0.946, 0.3496], ["C", "2i", 0.2595, 0.9922, 0.9485], ["C", "2i", 0.2617, 0.9202, 0.0826], ["H", "2i", 0.1372, 0.4077, 0.0559], ["H", "2i", 0.1861, 0.685, 0.613], ["H", "2i", 0.1917, 0.4791, 0.4485], ["H", "2i", 0.2577, 0.809, 0.3592], ["H", "2i", 0.2908, 0.9141, 0.8517], ["H", "2i", 0.3127, 0.8841, 0.5905], ["H", "2i", 0.4826, 0.7238, 0.6409], ["B", "2i", 0.1111, 0.3178, 0.3405], ["O", "2i", 0.0887, 0.6309, 0.5822], ["O", "2i", 0.2284, 0.0327, 0.4549], ["O", "2i", 0.2514, 0.3908, 0.3702], ["O", "2i", 0.3317, 0.7851, 0.6521], ["Br", "2i", 0.2216, 0.2668, 0.7596], ["Br", "2i", 0.3322, 0.6794, 0.0864]], "relaxed_in": "r²SCAN+rVV10", "starting_structure": "a measured one from the Crystallography Open Database"}, "ground_state": {"method": "r²SCAN+rVV10", "program": "our DFT code", "energy_above_hull_meV_per_atom": 251, "magnetic_order": "none"}, "notes_on_the_results": {"notes": ["The basins leave out 3% of the cell, where the density is under 0.001 electrons per bohr³.", "The remaining notes are on the crystal's structure and ground state.", "Its volume ends 6% smaller than in the measured structure from which it began. The calculation leaves out thermal and zero-point expansion."]}, "run_times": {"this_property": ["Our DFT code, r²SCAN+rVV10 single point with Bader charges (42 atoms, 90 k-points): 25 s on 16 vCPUs (AMD EPYC)."]}}